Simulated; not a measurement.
{"formula": "PbTe", "space_group": "Fm-3m", "property": "a first look at the phonon spectrum and its stability", "method": {"name": "harmonic phonons in a learned potential, starting from the crystal as relaxed in r²SCAN+rVV10", "program": "the learned potential PET-MAD", "settings": {"potential": "PET-MAD"}, "run_in": "PET-MAD", "by_quantity": ["standard entropy: PET-MAD, harmonic, on a structure that the potential relaxed and DFT didn't, at 298 K", "heat capacity: PET-MAD, harmonic, at constant volume, on a structure that the potential relaxed and DFT didn't, at 298 K", "highest phonon at Γ without LO–TO splitting: PET-MAD, harmonic, on a structure that the potential relaxed and DFT didn't"], "in_general": "The potential, and not DFT, relaxes the crystal. Force constants come from moving each atom in a supercell. A potential has no electric fields or spins, so the LO–TO splitting is missing. In PET-MAD, 14 of 217 non-magnetic crystals known at room temperature have imaginary modes, and nine in ten of the stable ones' entropies lie within 8% of measured ones (CRC Handbook; Robie and Hemingway, 1995). The potential gives the forces, and no DFT is run. Our own scripts relax the crystal, and find the force constants and frequencies at the calculated wavevectors. phonopy interpolates, and the scripts sum over its modes."}, "notes": ["Harmonic phonons in the learned potential PET-MAD, which learned r²SCAN, from moving each atom in a supercell at least 22 Å across. The potential itself relaxed the crystal, to 35.11 Å³ per atom, and every value here is for that structure, which DFT didn't relax. The potential has no electric fields, so a polar insulator's LO–TO splitting is missing, and the top of its spectrum may be too low.", "Dispersion: every mode's frequency in cm⁻¹ along three lines from Γ, in the reciprocal axes of the conventional cell, up to the wave that doubles the primitive cell. A point with * is interpolated."], "structure": {"cell": {"a": 6.492}, "sites": [["Pb", "4a", 0, 0, 0], ["Te", "4b", 0.5, 0.5, 0.5]], "relaxed_in": "r²SCAN+rVV10", "starting_structure": "a measured one from the Crystallography Open Database"}, "values": {"has_no_imaginary_phonon_by_a_learned_potential": true, "lowest_optical_phonon_at_Γ_(negative_if_imaginary)_by_a_learned_potential_in_cm⁻¹": 35, "highest_phonon_at_Γ_without_the_LO_shift_by_a_learned_potential_in_cm⁻¹": 35, "lowest_phonon_among_the_waves_that_double_the_cell_(negative_if_imaginary)_by_a_learned_potential_in_cm⁻¹": 24, "most_imaginary_phonon_(negative_or_0_if_there_is_none)_by_a_learned_potential_in_cm⁻¹": 0, "top_of_the_phonon_spectrum_by_a_learned_potential_in_cm⁻¹": 123, "mean_phonon_frequency_by_a_learned_potential_in_cm⁻¹": 62, "ratio_of_the_lowest_phonon_gap's_upper_edge_to_its_lower_(1_if_there_is_no_gap)_by_a_learned_potential": 1, "zero-point_energy_by_a_learned_potential_in_meV_per_atom": 11.6, "vibrational_entropy_at_298_K_by_a_learned_potential_in_J/(K·mol_of_atoms)": 57.2, "harmonic_heat_capacity_at_298_K_by_a_learned_potential_in_J/(K·mol_of_atoms)": 24.7}, "notes_on_the_results": {"notes": ["Stability: no mode is imaginary at the wavevectors that were calculated, and the interpolation finds none between them, though it can miss a weak instability to a uniform strain.", "At Γ the optical modes are at 35 (×3) cm⁻¹. The whole spectrum's top is 123 cm⁻¹.", "On the zone's boundary, where a wave doubles the cell, the lowest mode at each point is 24 cm⁻¹ at X and 49 cm⁻¹ at L. The softest has 94% of its kinetic energy on Pb, and moves the atoms mostly across the wavevector. Pb moves furthest.", "The spectrum has no gap wider than 6 cm⁻¹.", "The mean frequency is 62 cm⁻¹. By element it is 49 for Pb and 76 for Te. At 298 K the root-mean-square displacement along one axis is 0.150 Å for Pb and 0.121 Å for Te.", "The zero-point energy is 11.6 meV per atom, and the vibrational free energy, with it, is −99 meV per atom at 298 K, −308 at 600 K and −646 at 1000 K. At 298 K the entropy is 57.2 and the heat capacity at constant volume 24.7 J/(K·mol of atoms), which is 99% of 3R. These leave out anharmonicity, thermal expansion and any part of the electrons or spins.", "Along (ζ, 0, 0), ζ = 0: 0 (×3), 35 (×3); ζ = 1/4*: 18 (×2), 41 (×2), 41, 104; ζ = 1/2: 21 (×2), 41 (×2), 65, 102; ζ = 3/4*: 25 (×2), 44 (×2), 52, 84; ζ = 1: 24 (×2), 31, 45 (×2), 54.", "Along (ζ, ζ, 0), ζ = 0: as above; ζ = 1/4: 19, 33, 39, 49, 80, 119; ζ = 1/2: 30, 47 (×2), 76, 91, 103; ζ = 3/4: 32, 38, 53, 54, 80, 93; ζ = 1: 24 (×2), 31, 45 (×2), 54.", "Along (ζ, ζ, ζ), ζ = 0: as above; ζ = 1/8*: 22 (×2), 29, 56 (×2), 91; ζ = 1/4*: 36 (×2), 51, 81 (×2), 121; ζ = 3/8*: 45 (×2), 76, 91 (×2), 111; ζ = 1/2: 49 (×2), 88, 91 (×2), 106."]}, "run_times": {"this_calculation": ["The learned potential PET-MAD, relaxation, and finite-displacement phonons in a supercell (256 atoms, 12 displacements): 16 s on 4 vCPUs (AMD EPYC).", "phonopy, phonon spectrum and thermal properties from given force constants (2 atoms): 2 s on 4 vCPUs (AMD EPYC).", "phonopy, phonon dispersion from given force constants (2 atoms): 2 s on 4 vCPUs (AMD EPYC).", "Together these used 80 vCPU-seconds."]}}